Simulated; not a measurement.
{"formula": "CaSc2VO6", "space_group": "P1", "property": "a calculation that gave no result", "of": {"calculation": "magnetocrystalline anisotropy", "settings": {"functional": "r2SCAN", "self-consistent": false}}, "method": {"name": "magnetocrystalline anisotropy, for the crystal as relaxed in r²SCAN+U (U = 1 eV on V)", "program": "dft"}, "notes": ["The remaining notes are on the crystal's structure and ground state.", "r²SCAN+U can choose the wrong magnetic order, or give one to a crystal that really has none.", "A U can give moments to a compound with one d electron that really has none, as it does the metal SrVO₃, and VO₂, whose ions really pair."], "caution": "The crystal's structure or ground state is in some doubt; see the notes after the results.", "structure": {"cell": {"a": 5.295, "b": 5.345, "c": 5.648, "alpha": 61.93, "beta": 62.82, "gamma": 60.61}, "sites": [["Ca", "1a", 0, 0, 0], ["Sc", "1a", 0.217, 0.2121, 0.3458], ["Sc", "1a", 0.7186, 0.7298, 0.8235], ["V", "1a", 0.5182, 0.527, 0.4357], ["O", "1a", 0.1313, 0.7916, 0.6227], ["O", "1a", 0.3564, 0.5729, 0.1585], ["O", "1a", 0.4289, 0.1395, 0.6307], ["O", "1a", 0.5697, 0.912, 0.1523], ["O", "1a", 0.7698, 0.4417, 0.6241], ["O", "1a", 0.9065, 0.3618, 0.1507]], "relaxed_in": "r²SCAN+U (U = 1 eV on V)", "starting_structure": "a calculated one from the Alexandria database"}, "ground_state": {"method": "r²SCAN+U", "program": "dft", "energy_above_hull_meV_per_atom": 94, "magnetic_order": "ferromagnetic", "kind_of_order_is_decided_in_this_method": false}, "notes_on_the_results": {"notes": ["The anisotropy is not settled, since second variation couldn't be solved, and self-consistent runs alone aren't made for an order of so low a symmetry. The finest k-mesh has 125 points, with a smearing of 0.05 eV.", "The remaining notes are on the crystal's structure and ground state.", "The magnetic order is undecided, since the lowest states are too close to rank with confidence.", "The gap depends on the order: in r²SCAN+U and on the same k-points, another state, with opposed spins and no net moment, has a gap that is 0.10 eV wider."]}, "run_times": {"this_calculation": ["r²SCAN single point with force-theorem magnetic anisotropy, stopped by an error (10 atoms, 100 k-points, spin-polarised): 27 s on 16 vCPUs (AMD EPYC).", "r²SCAN single point, 2 runs (10 atoms, spin-polarised): 43 s (5×5×5 k-mesh) and 52 s (100 k-points) on 4 vCPUs (AMD EPYC).", "pymatgen, Ewald sums of magnetic dipoles: 1 s on 4 vCPUs (AMD EPYC).", "Together these used 14 vCPU-minutes."]}}